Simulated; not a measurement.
{"formula": "PdPtGe4", "space_group": "Pnc2", "property": "electric field gradients and quadrupole couplings", "method": {"name": "r²SCAN", "program": "our DFT code", "known_error": "These runs use's own PAW data, which differ from the ground state's."}, "notes": ["The gradients are for atoms at rest. Vzz is the tensor's principal value of largest size. A coupling is the size of eQVzz/h, for the isotope's tabulated quadrupole moment Q (Stone, IAEA, INDC(NDS)-0833, 2021). A site's number counts its element's sites in the structure's order.", "Spin–orbit coupling is left out, which can move the gradients at and beside Pt. In our tests it moved some heavy elements' by next to nothing, and Bi's in Bi₂Se₃ by over half.", "We haven't compared a gradient at Pt with measurement, so the known error doesn't cover it."], "caution": "Some of these results are doubtful; see the notes after them.", "values": {"sites": {"Pd": {"Vzz_1e21_V_per_m2": 3.39, "asymmetry": 0.9, "isotope": "105Pd", "quadrupole_coupling_size_MHz": 54.1, "highest_NQR_line_MHz": 14.6}, "Pt": {"Vzz_1e21_V_per_m2": -12.2, "asymmetry": 0.81, "Vzz_axis": "along b"}, "Ge1": {"Vzz_1e21_V_per_m2": 10.9, "asymmetry": 0.97, "isotope": "73Ge", "quadrupole_coupling_size_MHz": 51.6, "highest_NQR_line_MHz": 7.9}, "Ge2": {"Vzz_1e21_V_per_m2": 10.5, "asymmetry": 0.86, "isotope": "73Ge", "quadrupole_coupling_size_MHz": 49.9, "highest_NQR_line_MHz": 7.79}}}, "structure": {"cell": {"a": 5.419, "b": 5.808, "c": 6.865}, "sites": [["Pd", "2a", 0, 0, 0], ["Pt", "2b", 0.5, 0, 0.2071], ["Ge", "4c", 0.1963, 0.1763, 0.702], ["Ge", "4c", 0.3045, 0.6776, 1.0044]], "relaxed_in": "r²SCAN", "starting_structure": "a calculated one from the Alexandria database"}, "ground_state": {"method": "r²SCAN", "program": "our DFT code", "energy_above_hull_meV_per_atom": 84, "magnetic_order": "none"}, "notes_on_the_results": {"notes": ["By Löwdin's projections in our DFT code, Pt's d orbitals hold 8.91 electrons, and dxy + dx²−y² − (dxz + dyz)/2 − dz² is +0.11, with z along the axis of Vzz. These counts move charge from anions to cations, so they compare only between sites with like neighbours, and to about 0.03 electron. A positive imbalance makes Vzz more positive, but uneven p orbitals, which aren't counted, often outweigh it.", "The gradient at Pd and Pt is what is left of large parts that cancel. In our repeats of gradients over 0.3 × 10²¹ V/m² that passed our other checks, our DFT code's and VASP's sizes differed by over a quarter at 3 of 36 sites of Pd.", "At Pd, Ge1 and Ge2, a coarser mesh of k-points may change the gradient by up to a quarter, or by 0.04 × 10²¹ V/m² where it is small.", "Where the asymmetry is near 1, Vzz's sign and axis say little."]}, "run_times": {"this_property": ["Our DFT code, r²SCAN single point with electric field gradients (12 atoms, 864 k-points): 2.7 min on 4 vCPUs (Intel Xeon).", "Our DFT code, r²SCAN single point with electric field gradients on a coarser k-mesh as a check (12 atoms, 420 k-points): 1.8 min on 4 vCPUs (Intel Xeon).", "Our DFT code, r²SCAN single point (12 atoms, 420 k-points): 27 s on 16 vCPUs (Intel Xeon).", "Together these used 25 vCPU-minutes."]}}